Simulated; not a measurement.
{"formula": "RbRhIO6", "space_group": "P312", "property": "relaxed structure and formation energy", "method": {"name": "r²SCAN", "program": "dft", "known_error": "On oxides and halides in our tests, it missed measured formation enthalpies by 0.07 eV per atom and volumes by 1% on average. Its competing phases and elements may have used any of our builds. Put on one zero, their energies agreed within 0.13 meV per atom in nine of ten, but about one magnetic run in fifty ended in another state."}, "notes": ["A learned potential took the relaxation's first steps, and DFT finished it. No distortion of lower symmetry was looked for, except any that an order of spins or orbitals brings, so the crystal may be unstable against one.", "The values with spin–orbit coupling rest on a further run, with no atom moved and the spins started along c. All the others leave it out.", "The hull is built from a list of measured and predicted phases of these elements, in the same method. Most of those were relaxed by a learned potential and then loosely by DFT, which in a few left the potential's cell as it was.", "In our tests the cohesive energies of 22 transition metals missed by 0.4 eV per atom on average, and a compound carries its elements' errors in proportion.", "The formation energy is relative to bcc Rb, fcc Rh, solid I₂ and O₂ molecules.", "Our list of phases has no other structure of this formula, so none was compared.", "The magnetic orders were compared without spin–orbit coupling, which is strong on Rh, and can change which is lowest.", "r²SCAN can choose the wrong magnetic order, or give one to a crystal that really has none."], "caution": "Some of these results are doubtful; see the notes after them.", "values": {"formation_energy_eV_per_atom": -0.829, "energy_above_hull_meV_per_atom": 52, "cohesive_energy_eV_per_atom": 3.55, "band_gap_eV": 0.41, "gap_is_direct": false, "least_direct_gap_eV": 0.48, "density_g_per_cm3": 4.61, "volume_Å3_per_atom": 16.46, "magnetic_order": "ferromagnetic", "kind_of_order_is_decided_in_this_method": false, "net_moment_μB_per_formula_unit": 1.0, "formation_energy_with_spin_orbit_eV_per_atom": -0.821, "band_gap_with_spin_orbit_eV": 0.4, "dimensions_of_bonding": 3, "is_polar": false, "nearest_neighbours_Å": {"I–O": 1.91, "Rh–O": 1.99, "Rb–O": 2.88}, "neighbours": {"Rb": "6 O at 2.88 Å", "Rh": "6 O at 1.99 Å [RhO₆ octahedron, angles 78 to 97°]", "I": "6 O at 1.91 Å [IO₆ octahedron, angles 82 to 97°]", "O": "1 I at 1.91 Å, 1 Rh at 1.99 Å (I–O–Rh 100°) and 1 Rb at 2.88 Å"}, "lowest_mixture_of_other_formulas": [{"formula": "RbIO3", "space_group": "R3m", "share_of_atoms": 0.556, "formation_energy_eV_per_atom": -1.006, "structure_is_from": "the Materials Project"}, {"formula": "RhO2", "space_group": "P4_2/mnm", "share_of_atoms": 0.333, "formation_energy_eV_per_atom": -0.956, "structure_is_from": "the Materials Project"}, {"formula": "O2", "space_group": "C2/m", "share_of_atoms": 0.111, "formation_energy_eV_per_atom": -0.028, "structure_is_from": "the Materials Project"}], "energy_above_that_mixture_meV_per_atom": 52}, "structure": {"cell": {"a": 5.174, "c": 6.39}, "sites": [["Rb", "1a", 0, 0, 0], ["Rh", "1d", "1/3", "2/3", 0.5], ["I", "1f", "2/3", "1/3", 0.5], ["O", "6l", 0.3831, 0.0116, 0.6689]], "relaxed_in": "r²SCAN", "before_relaxation": {"source": "a calculated one from the Open Quantum Materials Database", "space_group": "P312", "cell": {"a": 5.203, "c": 6.269}, "sites": [["Rb", "1a", 0, 0, 0], ["Rh", "1d", "1/3", "2/3", 0.5], ["I", "1f", "2/3", "1/3", 0.5], ["O", "6l", 0.3807, 0.0106, 0.6745]]}}, "notes_on_the_results": {"notes": ["Through its 6 O, Rh shares edges with 3 I. Through its 6 O, I shares edges with 3 Rh. That count leaves out Rb.", "The magnetic order is undecided, since the lowest states are too close to rank with confidence.", "A distortion to a lower symmetry strains the crystal by up to 1.7% and shifts atoms by up to 0.06 Å, which is averaged out in the structure that is given. Before that averaging, Rh has 6 O (2 at 1.93, 2 at 2.01 and 2 at 2.02 Å).", "The band gap is indirect, from M to Γ. Both edges of the gap belong to the minority spin. The least direct gap within one spin lies at M.", "Spin–orbit coupling changes the gap by at most a third, and on average narrows the direct gaps by under a third of the least one, so the bands are taken not to be inverted by it.", "Without a U, the gap in r²SCAN of a compound with moments on an open d shell can be several times too narrow."]}, "run_times": {"relaxation_and_ground_state": ["The learned potential PET-MAD, first guess at the structure, which DFT may not use (9 atoms): 15 s on 4 vCPUs (AMD EPYC).", "r²SCAN single point, 11 runs: from 10 s (9 atoms, 245 k-points, light settings) to 50 s (18 atoms, 96 k-points, spin-polarised, light settings) on 4 vCPUs (Intel Xeon), summing to 5.2 min.", "r²SCAN single point, 11 runs (spin-polarised): from 12 s (18 atoms, 72 k-points, light settings) to 52 s (36 atoms, 48 k-points, light settings) on 16 vCPUs (Intel Xeon), summing to 4.6 min.", "r²SCAN relaxation, 3 runs (spin-polarised): from 23 s (9 atoms, 294 k-points, 6 steps) to 74 s (18 atoms, 120 k-points, 6 steps) on 16 vCPUs (Intel Xeon), summing to 2.7 min.", "r²SCAN single point with band energies, 2 runs (9 atoms, 240 k-points, spin-polarised): 39 s (bands at 20 k-points) and 44 s (bands at 215 k-points) on 16 vCPUs (Intel Xeon).", "r²SCAN single point with band energies (9 atoms, 81 k-points, bands at 19 k-points, spin-polarised): 55 s on 4 vCPUs (Intel Xeon).", "r²SCAN+SOC single point with band energies, 2 runs (9 atoms, 81 k-points): 16 s (bands at 19 k-points) and 24 s (with a search for the band edges over many further k-points) on 16 vCPUs (Intel Xeon).", "Together these used 2.9 vCPU-hours."]}}